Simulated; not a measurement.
{"formula": "K2Ag2US4", "space_group": "C2/m", "property": "effective masses", "method": {"name": "r²SCAN without spin–orbit coupling or phonons, as the bare bands' conductivity masses, averaged over each edge's carriers at 300 K", "program": "The DFT code and BoltzTraP2 26.3.1"}, "notes": ["A carrier's mass is the harmonic mean over directions.", "The distance to the next band is the least at one k-point, among the states within 0.1 eV of the edge.", "A density-of-states mass is that of one band with both spins which would hold as many carriers.", "The moments are held in their order, which a real crystal may have lost at 300 K. Another order, even of nearly the same energy, can halve or double a heavy mass.", "In reality an actinide's 5f bands are much changed by spin–orbit coupling and by correlation, which are left out, so the figures for any edge that is made of them are only a rough guide.", "Coordinates of k are in the reciprocal axes of the conventional cell.", "The remaining notes are on the crystal's structure and ground state.", "A partly filled 5f shell has several states in r²SCAN, and a calculation can end in one that is up to 0.1 eV per atom above the lowest, with another gap and another ranking of the magnetic orders.", "The ground state's moments on uranium are the spins alone, without the orbital moments that spin–orbit coupling brings. The real moments on uranium, and their order, may be quite different, or they may vanish.", "r²SCAN puts the filled 5f levels of uranium too high and the empty ones too low, so the real gap may be much wider than r²SCAN's.", "With spin–orbit coupling a gap in r²SCAN is usually too narrow, so it needn't be nearer the real one than the gap without.", "r²SCAN can choose the wrong magnetic order, or give one to a crystal that really has none."], "caution": "Some of these results are doubtful; see the notes after them.", "structure": {"cell": {"a": 14.337, "b": 4.156, "c": 9.178, "beta": 127.07}, "sites": [["K", "4i", 0.3671, 0, 0.2857], ["Ag", "4i", 0.3131, 0, 0.6283], ["U", "2a", 0, 0, 0], ["S", "4i", 0.0739, 0, 0.3569], ["S", "4i", 0.3526, 0, 0.9349]], "relaxed_in": "r²SCAN", "starting_structure": "a calculated one, made by putting other elements into a structure from the Materials Project or the Crystallography Open Database and relaxing it with the learned potential PET-OMat"}, "values": {"electron_mass_mₑ": 3.6, "electron_masses_by_direction_mₑ": {"along b": 2.3, "at 8° from c": 3.1, "at 8° from the normal to the bc plane": 12}, "electron_density_of_states_mass_mₑ": 3.8, "effective_density_of_conduction_states_at_300_K_per_cm3": 1.8e+20, "conduction_bottom_at": "zone-boundary point k = (0.5, 0.5, −0.5)", "distance_to_the_next_conduction_band_of_its_spin_eV": 0.13, "distance_to_the_conduction_bottom_of_the_other_spin_eV": 0.76, "hole_mass_mₑ": 2.4, "hole_masses_by_direction_mₑ": {"along b": 0.91, "at 22° from the normal to the ab plane": 9.6, "along [10−1]": 32}, "hole_density_of_states_mass_mₑ": 2.7, "effective_density_of_valence_states_at_300_K_per_cm3": 1.1e+20, "valence_top_at": "Γ", "distance_to_the_next_valence_band_of_its_spin_eV": 0.37, "distance_to_the_valence_top_of_the_other_spin_eV": 0.8}, "ground_state": {"method": "r²SCAN", "program": "dft", "energy_above_hull_meV_per_atom": 0, "magnetic_order": "ferromagnetic", "kind_of_order_is_decided_in_this_method": false}, "notes_on_the_results": {"notes": ["Those differ slightly, which adds to the error of any difference between the runs, and can by itself fail a check.", "The gap of these bands, 0.59 eV, is well under HSE06's, 2.26, so their edges may be other states than the real ones, or have other shapes.", "The remaining notes are on the crystal's structure and ground state.", "The magnetic order is undecided, since the states that were compared may fill their orbitals differently."], "on_the_method": {"known_error": "We have no test on magnets or on bands as narrow as its electrons', whose masses depend strongly on the functional, and whose real carriers often hop as small polarons."}}, "run_times": {"this_property": ["r²SCAN single point with band energies (9 atoms, 200 k-points, bands at 72 k-points, spin-polarised): 15 s on 16 vCPUs (AMD EPYC).", "r²SCAN single point with band energies, 5 runs (9 atoms, 200 k-points, spin-polarised): from 1.8 min (bands at 290 k-points) to 3.5 min (bands at 320 k-points) on 16 vCPUs, summing to 13 min.", "BoltzTraP2, band interpolation and Boltzmann transport (9 atoms, 5 bands, 577 irreducible k-points): 7 s on 4 vCPUs (AMD EPYC).", "Together these used 3.4 vCPU-hours."]}}